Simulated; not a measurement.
{"formula": "Sb2Te3", "space_group": "C2/m", "property": "Seebeck coefficient against doping and temperature", "of": {"carriers": "holes"}, "method": {"name": "Boltzmann equation at a constant relaxation time, on r²SCAN's bands with spin–orbit coupling and without rVV10", "program": "The DFT code and BoltzTraP2 26.3.1", "known_error": "In our tests on 18 doped crystals with gaps under 1 eV in r²SCAN, it missed 76 measured coefficients by 24 μV/K in the median, and nine in ten by under 100. Our checks add no k-points between the lines that a note describes, so a value can occasionally be off by several times what they show, above all where many bands cross near an edge, as in a supercell."}, "notes": ["The undoped values hang on the gap, and the coefficient above all on the assumption that electrons and holes have the same relaxation time. At 300 K they hold only for a perfect crystal, since a real one's defects can outnumber so few carriers.", "Each mass is that of one parabolic band with as many holes and the same conductivity or Seebeck coefficient. Those are of the holes alone, and count the undoped crystal's own among them.", "The values without an axis are for grains of all orientations side by side. In so low a symmetry the axes are the conductivity's principal ones, which are found anew at each doping and temperature.", "While one sign of carrier conducts, the coefficient depends on how the relaxation time changes with energy, and not on its length. The second set of values has scattering in proportion to the density of states, which in doped crystals missed measurements by more, nearly always falling short, and sometimes had the wrong sign.", "Doping only moves the Fermi level in the static crystal's bands, which is crude at 10²¹ per cm³. Phonon drag and polarons are left out, and whether the crystal can be so doped or so heated isn't calculated.", "The remaining notes are on the crystal's structure and ground state.", "The ground state's two gaps alone don't show whether spin–orbit coupling has inverted the bands.", "Without spin–orbit coupling, a narrow gap in r²SCAN+rVV10 of a compound of Sb, Te, Hg or Tl can be too wide as well as too narrow.", "With spin–orbit coupling a gap in r²SCAN+rVV10 is usually too narrow, unless the bands are inverted, so it needn't be nearer the real one than the gap without."], "caution": "Some of these results are doubtful; see the notes after them.", "values": {"net_doping_per_cm3": [1e+18, 1e+19, 1e+20, 1e+21], "seebeck_coefficient_microvolt_per_K": {"300 K": [369, 195, 100, 31], "600 K": [27, 268, 180, 68], "900 K": [-34, 41, 215, 100]}, "seebeck_coefficient_with_scattering_by_density_of_states_microvolt_per_K": {"300 K": [290, 112, -17, 7], "600 K": [null, 159, 49, 4], "900 K": [-51, -12, 82, 11]}, "seebeck_coefficient_by_axis_microvolt_per_K": {"best conducting": {"300 K": [366, 191, 94, 21], "600 K": [52, 267, 169, 55], "900 K": [-17, 55, 205, 90]}, "second": {"300 K": [369, 192, 90, 22], "600 K": [72, 282, 164, 59], "900 K": [-73, 47, 209, 93]}, "third": {"300 K": [395, 251, 184, 55], "600 K": [-118, 230, 270, 97], "900 K": [-9, 4, 255, 124]}}, "conductivity_over_relaxation_time_1e18_per_ohm_m_s": {"300 K": [0.18, 1.6, 10, 42], "600 K": [0.62, 1.1, 7.8, 40], "900 K": [2.5, 2.5, 6.3, 36]}, "conductivity_over_relaxation_time_by_axis_1e18_per_ohm_m_s": {"best conducting": {"300 K": [0.28, 2.6, 16, 53], "600 K": [0.87, 1.7, 11, 50], "900 K": [3.4, 3.4, 8.7, 45]}, "second": {"300 K": [0.23, 2.1, 13, 38], "600 K": [0.63, 1.3, 9.1, 38], "900 K": [2.5, 2.5, 6.8, 35]}, "third": {"300 K": [0.024, 0.23, 2.7, 35], "600 K": [0.35, 0.39, 3.0, 32], "900 K": [1.7, 1.7, 3.3, 29]}}, "undoped_seebeck_coefficient_microvolt_per_K": {"300 K": null, "600 K": -37, "900 K": -42}, "undoped_seebeck_coefficient_with_scattering_by_density_of_states_microvolt_per_K": {"300 K": null, "600 K": null, "900 K": -56}, "undoped_seebeck_coefficient_by_axis_microvolt_per_K": {"best conducting": {"300 K": 35, "600 K": -10, "900 K": -25}, "second": {"300 K": null, "600 K": -26, "900 K": -85}, "third": {"300 K": -395, "600 K": -118, "900 K": -11}}, "undoped_conductivity_over_relaxation_time_1e18_per_ohm_m_s": {"300 K": 0.019, "600 K": 0.62, "900 K": 2.5}, "undoped_conductivity_over_relaxation_time_by_axis_1e18_per_ohm_m_s": {"best conducting": {"300 K": 0.028, "600 K": 0.87, "900 K": 3.4}, "second": {"300 K": 0.02, "600 K": 0.62, "900 K": 2.6}, "third": {"300 K": 0.0084, "600 K": 0.37, "900 K": 1.7}}, "undoped_carriers_of_each_sign_per_cm3": {"300 K": 5.3e+16, "600 K": 2.7e+18, "900 K": 1.6e+19}, "fermi_level_below_the_valence_band_top_eV": {"300 K": [-0.04, 0.03, 0.13, 0.3], "600 K": [-0.12, -0.05, 0.08, 0.28], "900 K": [-0.13, -0.11, 0.02, 0.26]}, "conductivity_mass_in_electron_masses": {"300 K": [0.16, 0.17, 0.27, 0.67], "600 K": [0.28, 0.28, 0.36, 0.71], "900 K": [0.43, 0.43, 0.48, 0.77]}, "seebeck_mass_in_electron_masses": {"300 K": [0.39, 0.43, 0.78, 1.0], "600 K": [0.68, 0.7, 0.87, 1.2], "900 K": [0.92, 0.93, 0.99, 1.2]}, "highest_power_factor_over_relaxation_time_1e10_W_per_m_K2_s": {"300 K": 11, "600 K": 28, "900 K": 42}, "doping_at_that_power_factor_per_cm3": {"300 K": 2e+20, "600 K": 2e+20, "900 K": 4e+20}, "seebeck_coefficient_at_that_power_factor_microvolt_per_K": {"300 K": 86, "600 K": 138, "900 K": 148}, "with_a_coefficient_of_at_least_100_microvolt_per_K": {"highest_power_factor_over_relaxation_time_1e10_W_per_m_K2_s": {"300 K": 10}, "doping_at_that_power_factor_per_cm3": {"300 K": 1e+20}, "seebeck_coefficient_at_that_power_factor_microvolt_per_K": {"300 K": 100}}, "gap_of_these_bands_eV": 0.24}, "structure": {"cell": {"a": 15.457, "b": 4.247, "c": 10.175, "beta": 95.4}, "sites": [["Sb", "4i", 0.0185, 0, 0.2855], ["Sb", "4i", 0.2352, 0, 0.6837], ["Te", "4i", 0.1698, 0, 0.1454], ["Te", "4i", 0.3638, 0, 0.5035], ["Te", "4i", 0.427, 0, 0.1381]], "relaxed_in": "r²SCAN+rVV10", "starting_structure": "a calculated one from the Materials Project"}, "ground_state": {"method": "r²SCAN+rVV10", "program": "dft", "energy_above_hull_meV_per_atom": null, "magnetic_order": "none"}, "notes_on_the_results": {"notes": ["The undoped crystal's own electrons and holes change the coefficient by 10 μV/K or more up to 10¹⁹ per cm³ at 600 K and up to 10²⁰ at 900 K, and the second set's often at heavier doping and lower temperature too. Those values, of which some even have their sign reversed, hang on the gap, and on giving electrons and holes the same relaxation time. r²SCAN usually makes a gap too narrow. HSE06 gives these bands a gap of 0.38 eV.", "The bands have a gap of 0.24 eV, against a gap of 0.35 eV without spin–orbit coupling.", "Within 0.3 eV of their top, the valence bands have maxima at a point near k = (0.5, 0, −0.03) (2 valleys) and at a point near k = (0, 0.19, 0.5) (2 valleys, 0.12 eV lower). Here k is in the reciprocal axes of the conventional cell. Valleys with a barrier of under 15 meV between them count as one. Where two bands cross, the interpolation can make the crossing look like a valley.", "The sums count the calculated bands' states within 1.2 eV of the band edges, with BoltzTraP2's limit on the Fermi function's argument (fd._FD_XMAX) set to 60. For the second set, our script finds the mean squared velocity at each energy in bins of 0.005 meV, on up to eight randomly shifted k-meshes.", "BoltzTraP2 interpolated the bands from 2,284 k-points that symmetry leaves distinct, and misses further points near the edges by about 1 meV. The crystal's lattice planes lie up to 10.1 Å apart, so each k-point near a band edge was put on a line of 12 across the zone, at right angles to those planes. As a check, the sums were repeated with lines of half as many, and with a Fourier series that is smoother from one line to the next, and on a coarser mesh of the interpolated bands, each time with other random shifts. That changes the given tables of Seebeck coefficients and conductivities by 5% or less, with a coefficient's size taken as at least 86 μV/K and at most 500. Any that it changes by over 5%, or doesn't give, is null, as is an axis's coefficient wherever its conductivity is. So is any mass or power factor that rests on one, or itself changes by over 10%, or whose best doping isn't settled.", "The highest power factor is sought among the dopings of 10¹⁷ to 10²¹ per cm³ that give the coefficient the carriers' own sign, and leave the Fermi level within 0.5 eV of the gap. At 300 K its coefficient is under 100 μV/K in size, so the carriers' own conduction of heat would leave a poor thermoelectric."]}, "run_times": {"this_property": ["r²SCAN single point, 2 runs (10 atoms): 9 s (36 k-points) and 16 s (120 k-points) on 4 vCPUs (AMD EPYC).", "r²SCAN single point with band energies, 4 runs (10 atoms, 81 k-points): from 7 s (bands at 68 k-points) to 13 s (bands at 132 k-points) on 16 vCPUs (AMD EPYC), summing to 39 s.", "r²SCAN single point with band energies, 2 runs (10 atoms, 81 k-points): 13 s (bands at 10 k-points) and 18 s (bands at 30 k-points) on 4 vCPUs (AMD EPYC).", "r²SCAN+SOC single point with band energies, 13 runs (10 atoms, 60 k-points): from 21 s (bands at 36 k-points) to 3.2 min (bands at 226 k-points) on 16 vCPUs, summing to 20 min.", "BoltzTraP2, band interpolation and Boltzmann transport, 4 runs (10 atoms, 10 bands): from 50 s to 1.8 min (both of those: 2,284 irreducible k-points) on 4 vCPUs, summing to 5.9 min.", "BoltzTraP2, band interpolation and search for valleys (10 atoms, 10 bands, 707 irreducible k-points): 18 s on 4 vCPUs (AMD EPYC).", "Together these used 6.0 vCPU-hours."]}}